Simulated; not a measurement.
{"material": "amorphous SiO₂/largely crystalline HfO₂ with an oxide layer of 75% Al and 25% Hg", "family": "dipole layers between amorphous silica and largely crystalline hafnia", "design": {"dopant": "Al", "codopant": "Hg", "share": 25}, "added_cations_1e14_per_cm2": {"Al": 5.44, "Hg": 1.81}, "method": "Learned potentials made this structure. NEP89 quenched the two films, and PET-MAD relaxed them, and then, with every mass set to 25 u, melted the middle of the stack at 5000 K, held it at 3200 K for 4.5 ps, cooled it to 1400 K in 9 ps and then to 100 K, and relaxed it. r²SCAN at 500 eV (PAW, Γ point, dipole correction) then relaxed it for up to 12 steps, towards 0.12 eV/Å. Atoms tagged 0 stayed where the potentials put them, and those tagged 2 moved as one body. The undoped stacks' and crystalline oxides' values were calculated beforehand in the DFT code, with the same PAW files. A threshold shift is the vacuum step of a blank, which is the same stack with a layer of HfO₂, less this stack's.", "check_against_measurements": "This method missed its check: for six elements, differences between mean shifts were 0.32 V off, where 0.25 was allowed and predicting no change gives 0.44. That supports a large change's direction, and not its size. The other quantities are unchecked. Measured with Al alone, in other stacks: +40 mV for each 10¹⁴/cm² (Suarez-Segovia et al., IEEE Electron Device Letters), and +0.12 V for 0.56 nm of its oxide (Zheng et al., IEEE Transactions on Electron Devices, 2022). No measured shift was compared for Hg.", "limits": "There is no silicon channel, gate metal or fixed charge, and the layer was put at the interface by hand. The potentials have no explicit long-range electrostatics. PET-MAD's energies favour large dipoles more than r²SCAN's do, so it probably exaggerates differences between layers. The slab's free faces can set its gap. The melt's height is fixed by an assumed volume for each oxide, which the added thickness mostly repeats.", "note": "This is one small glass. Its step scatters from glass to glass by 0.6 to 1.2 V, depending on the layer, so only the mean of many is a prediction. A state's shares are as the DFT code divides it among the atoms, and another division would give other shares.", "zero_of_the_shifts": "The blank only adds HfO₂ to HfO₂, which should shift nothing, yet its vacuum step lies 0.26 ± 0.05 V from that of the stack with no layer, for an unknown cause. So the zero of these shifts is unsure by about that much, and those from the blank were mostly more negative than the measured ones.", "threshold_shift_of_all_cells_V": {"mean": -0.363, "standard_error": 0.088, "cells": 101, "mean_from_the_stack_with_no_layer": -0.082}, "r2SCAN": {"vacuum_step_hafnia_less_silica_eV": -1.94, "slab_gap_eV": 2.792, "highest_filled_state_shares": {"Si": 0.03, "O": 0.95, "Hf": 0.0, "Al": 0.02, "Hg": 0.0}, "lowest_empty_state_shares": {"Si": 0.0, "O": 0.47, "Hf": 0.07, "Al": 0.02, "Hg": 0.44}, "threshold_shift_V": 0.673, "largest_force_left_eV_per_angstrom": 0.118, "dopants": {"Al": {"effective_coordination_number": 4.0, "oxygen_bond_angstrom": 1.779, "share_of_its_oxygens_on_Si": 0.4, "share_of_its_oxygens_on_Hf": 0.55}, "Hg": {"effective_coordination_number": 2.38, "oxygen_bond_angstrom": 2.108, "share_of_its_oxygens_on_Si": 0.0, "share_of_its_oxygens_on_Hf": 0.8}}, "Si_O_Si_bridges": 43, "oxygens_on_one_Si": 10, "O_O_bonds": 0}, "structure_from_the_learned_potentials": {"cell_angstrom": [10.5, 10.5, 29.0], "elements": "Si O Si O O O O O O Si O O Si O O O Si O O O Si O O O Si O O O O O Si O Si Si Si Si Si Si O O O O O Si Si O O O Si O O Si O Si Si O O Si O Si O O O O Si O O O O O Si O O O O Hf O O O O Hf O O Hf O Hf Hf O O O O O Hf O Hf O Hf O Hf Hf Hf O Hf O Hf O Hf O Hf O O Hf O O Hf O Hf O O O O O O Hf Hf Hf Hf O O O O Hf O O O O O O O O O Hf O O O O O Al O O O O O Al Al Hg O O Al Al Hg Al O", "tags": "1101011001111011100000001111101011110001110010010010100110011011100100011222211212221212111121121112121222112221121122111211122112222222111122121111111111111111111", "positions_angstrom": [[9.062, 4.14, 12.829], [10.059, 0.005, 11.22], [9.562, 9.841, 6.665], [10.302, 7.906, 11.864], [8.583, 8.67, 6.057], [10.252, 3.459, 11.906], [2.326, 4.544, 12.085], [3.155, 3.699, 8.22], [9.185, 4.072, 5.96], [3.764, 5.242, 11.689], [4.14, 6.776, 12.199], [1.349, 9.591, 12.948], [7.573, 7.912, 9.875], [2.905, 9.26, 7.953], [3.545, 0.268, 10.332], [6.304, 3.445, 10.259], [2.979, 9.44, 9.596], [1.441, 1.63, 7.656], [7.373, 2.01, 6.14], [2.531, 6.176, 7.67], [7.741, 3.559, 6.591], [5.068, 5.57, 7.95], [2.299, 7.861, 5.73], [6.284, 1.317, 8.411], [3.037, 1.362, 14.8], [1.392, 3.104, 9.984], [7.851, 9.422, 10.336], [4.971, 4.331, 12.282], [7.713, 0.277, 12.454], [8.574, 0.166, 7.682], [6.689, 9.706, 13.105], [7.752, 3.458, 8.247], [4.932, 7.887, 11.291], [7.109, 2.431, 9.312], [6.12, 3.234, 11.862], [8.482, 0.236, 11.026], [7.122, 0.737, 7.155], [2.515, 6.272, 6.053], [0.587, 4.054, 7.676], [2.171, 0.165, 15.468], [5.571, 1.746, 11.988], [3.646, 5.426, 10.09], [2.121, 0.061, 5.752], [1.067, 1.28, 6.087], [9.79, 6.522, 11.223], [4.037, 5.784, 5.576], [10.129, 0.573, 5.753], [1.532, 9.094, 10.259], [3.575, 5.255, 8.504], [0.416, 9.106, 7.177], [7.554, 3.519, 12.636], [7.108, 8.424, 6.756], [9.0, 5.713, 12.386], [5.492, 5.781, 6.39], [1.964, 9.177, 6.627], [6.342, 7.318, 10.756], [4.034, 8.272, 10.028], [1.657, 3.068, 8.392], [7.347, 8.009, 8.316], [1.01, 4.155, 11.152], [8.798, 6.892, 10.021], [6.373, 9.893, 6.597], [5.331, 9.337, 12.108], [0.478, 5.599, 10.613], [0.606, 9.303, 11.574], [0.985, 2.749, 5.378], [1.237, 5.369, 5.504], [8.189, 1.598, 10.206], [6.233, 7.219, 6.124], [6.572, 4.59, 6.064], [0.334, 4.105, 6.075], [7.581, 8.434, 13.529], [7.83, 9.563, 16.398], [2.215, 8.111, 21.802], [0.452, 3.178, 23.617], [3.964, 6.998, 22.088], [5.709, 5.591, 21.603], [8.115, 7.032, 16.131], [4.023, 1.505, 19.977], [7.468, 0.371, 23.554], [5.774, 0.184, 19.496], [3.96, 3.182, 23.615], [0.458, 0.369, 23.559], [3.957, 1.747, 22.09], [9.342, 7.447, 18.371], [0.464, 6.995, 22.095], [9.152, 5.755, 19.515], [7.455, 3.181, 23.613], [7.56, 4.635, 18.721], [0.064, 4.27, 19.212], [5.708, 6.905, 17.902], [2.059, 8.882, 18.174], [9.206, 4.33, 23.19], [9.691, 4.014, 14.292], [5.622, 5.445, 19.282], [2.202, 0.334, 21.605], [7.401, 8.018, 17.735], [0.563, 6.712, 20.058], [9.119, 0.187, 19.558], [2.206, 4.33, 23.19], [2.19, 10.443, 19.523], [5.707, 2.862, 21.795], [8.847, 8.444, 15.057], [3.956, 5.622, 23.556], [0.454, 1.744, 22.088], [3.97, 8.43, 23.617], [6.039, 0.498, 16.177], [9.616, 1.022, 17.812], [5.709, 4.332, 23.184], [7.463, 8.43, 23.614], [5.714, 8.114, 21.793], [3.967, 8.122, 17.95], [7.494, 1.414, 20.024], [9.207, 5.59, 21.609], [2.117, 5.328, 19.371], [4.321, 1.605, 15.853], [9.217, 9.583, 23.186], [9.217, 8.112, 21.801], [2.28, 1.346, 18.088], [0.451, 1.504, 19.981], [5.719, 1.543, 18.016], [0.468, 8.427, 23.622], [2.233, 3.845, 17.94], [3.959, 2.662, 18.28], [0.62, 2.558, 18.221], [7.459, 1.746, 22.084], [5.716, 9.58, 23.185], [4.009, 4.193, 19.692], [5.111, 4.233, 17.404], [5.711, 0.338, 21.603], [7.455, 5.623, 23.562], [7.463, 6.998, 22.089], [3.96, 0.371, 23.558], [2.205, 2.858, 21.805], [9.212, 0.337, 21.598], [2.2, 5.586, 21.607], [0.26, 9.449, 19.652], [5.944, 10.344, 14.359], [4.051, 9.504, 19.6], [3.315, 7.367, 16.211], [0.458, 5.619, 23.567], [2.215, 9.58, 23.19], [7.507, 9.486, 19.223], [9.206, 2.865, 21.796], [9.894, 10.405, 14.981], [0.504, 8.076, 15.32], [7.346, 6.704, 19.973], [0.581, 7.938, 18.703], [3.418, 0.937, 13.31], [1.617, 5.283, 15.282], [1.361, 6.493, 17.791], [2.227, 2.78, 14.757], [5.484, 9.465, 17.467], [0.771, 3.723, 15.016], [1.025, 9.712, 14.64], [3.689, 4.82, 15.911], [0.001, 2.674, 16.272], [3.754, 6.705, 19.564], [4.28, 0.608, 11.884], [1.627, 6.871, 16.05], [7.57, 3.328, 17.197], [9.413, 1.214, 16.05], [7.705, 1.762, 15.895]]}, "structure_after_r2SCAN": {"cell_angstrom": [10.5, 10.5, 29.0], "elements": "Si O Si O O O O O O Si O O Si O O O Si O O O Si O O O Si O O O O O Si O Si Si Si Si Si Si O O O O O Si Si O O O Si O O Si O Si Si O O Si O Si O O O O Si O O O O O Si O O O O Hf O O O O Hf O O Hf O Hf Hf O O O O O Hf O Hf O Hf O Hf Hf Hf O Hf O Hf O Hf O Hf O O Hf O O Hf O Hf O O O O O O Hf Hf Hf Hf O O O O Hf O O O O O O O O O Hf O O O O O Al O O O O O Al Al Hg O O Al Al Hg Al O", "tags": "1101011001111011100000001111101011110001110010010010100110011011100100011222211212221212111121121112121222112221121122111211122112222222111122121111111111111111111", "positions_angstrom": [[8.946, 4.039, 12.82], [9.931, -0.02, 11.278], [9.562, 9.841, 6.665], [10.15, 7.842, 11.745], [8.583, 8.67, 6.057], [10.196, 3.401, 11.941], [2.242, 4.541, 12.08], [3.155, 3.699, 8.22], [9.185, 4.072, 5.96], [3.676, 5.237, 11.685], [4.025, 6.767, 12.218], [1.085, 9.431, 13.029], [7.467, 7.849, 9.882], [2.905, 9.26, 7.953], [3.45, 0.267, 10.326], [6.19, 3.386, 10.229], [2.876, 9.441, 9.598], [1.441, 1.63, 7.656], [7.373, 2.01, 6.14], [2.531, 6.176, 7.67], [7.741, 3.559, 6.591], [5.068, 5.57, 7.95], [2.299, 7.861, 5.73], [6.284, 1.317, 8.411], [2.717, 1.118, 14.802], [1.359, 3.081, 9.984], [7.772, 9.346, 10.381], [4.888, 4.332, 12.256], [7.55, 0.221, 12.485], [8.574, 0.166, 7.682], [6.519, 9.647, 13.118], [7.752, 3.458, 8.247], [4.799, 7.866, 11.288], [7.083, 2.429, 9.309], [5.988, 3.198, 11.833], [8.355, 0.185, 11.066], [7.122, 0.737, 7.155], [2.515, 6.272, 6.053], [0.587, 4.054, 7.676], [1.894, -0.111, 15.472], [5.386, 1.74, 12.035], [3.599, 5.432, 10.088], [2.121, 0.061, 5.752], [1.067, 1.28, 6.087], [9.66, 6.421, 11.206], [4.037, 5.784, 5.576], [10.129, 0.573, 5.753], [1.426, 9.128, 10.281], [3.575, 5.255, 8.504], [0.416, 9.106, 7.177], [7.442, 3.456, 12.556], [7.108, 8.424, 6.756], [8.955, 5.631, 12.442], [5.492, 5.781, 6.39], [1.964, 9.177, 6.627], [6.19, 7.298, 10.72], [3.882, 8.246, 10.047], [1.657, 3.068, 8.392], [7.347, 8.009, 8.316], [0.932, 4.108, 11.158], [8.599, 6.726, 10.046], [6.373, 9.893, 6.597], [5.187, 9.313, 12.098], [0.356, 5.52, 10.59], [0.455, 9.246, 11.579], [0.985, 2.749, 5.378], [1.237, 5.369, 5.504], [8.096, 1.561, 10.251], [6.233, 7.219, 6.124], [6.572, 4.59, 6.064], [0.334, 4.105, 6.075], [7.372, 8.342, 13.532], [7.451, 9.323, 16.508], [1.711, 7.787, 21.92], [-0.052, 2.853, 23.735], [3.46, 6.673, 22.206], [5.205, 5.266, 21.721], [7.646, 6.804, 16.154], [3.534, 1.201, 20.101], [6.964, 0.046, 23.672], [5.308, -0.114, 19.598], [3.456, 2.857, 23.733], [-0.046, 0.044, 23.678], [3.453, 1.422, 22.208], [8.848, 7.143, 18.458], [-0.04, 6.67, 22.213], [8.654, 5.461, 19.628], [6.951, 2.856, 23.731], [7.07, 4.35, 18.843], [-0.436, 3.98, 19.303], [5.249, 6.643, 18.029], [1.58, 8.584, 18.301], [8.702, 4.006, 23.308], [9.415, 3.799, 14.323], [5.142, 5.168, 19.398], [1.698, 0.01, 21.723], [6.938, 7.754, 17.771], [0.069, 6.42, 20.165], [8.641, -0.095, 19.662], [1.702, 4.005, 23.308], [1.701, 10.146, 19.626], [5.203, 2.538, 21.913], [8.486, 8.225, 15.154], [3.452, 5.297, 23.674], [-0.05, 1.42, 22.206], [3.466, 8.105, 23.735], [5.629, 0.252, 16.251], [9.156, 0.76, 17.917], [5.205, 4.007, 23.302], [6.959, 8.106, 23.733], [5.21, 7.79, 21.911], [3.524, 7.855, 18.042], [7.003, 1.116, 20.14], [8.703, 5.266, 21.727], [1.632, 5.048, 19.477], [3.97, 1.366, 15.882], [8.713, 9.258, 23.304], [8.713, 7.788, 21.92], [1.816, 1.056, 18.2], [-0.037, 1.21, 20.09], [5.239, 1.249, 18.128], [-0.036, 8.102, 23.74], [1.767, 3.561, 18.068], [3.494, 2.378, 18.432], [0.149, 2.277, 18.325], [6.955, 1.422, 22.202], [5.212, 9.255, 23.303], [3.534, 3.898, 19.834], [4.658, 3.959, 17.552], [5.207, 0.013, 21.721], [6.951, 5.298, 23.68], [6.959, 6.673, 22.207], [3.456, 0.046, 23.676], [1.701, 2.534, 21.923], [8.708, 0.012, 21.716], [1.696, 5.262, 21.725], [-0.246, 9.148, 19.75], [5.754, 10.216, 14.395], [3.584, 9.22, 19.679], [2.874, 7.095, 16.326], [-0.046, 5.295, 23.685], [1.711, 9.255, 23.308], [7.038, 9.199, 19.309], [8.702, 2.54, 21.915], [9.547, 10.162, 15.099], [0.123, 7.831, 15.384], [6.858, 6.392, 20.112], [0.09, 7.639, 18.802], [3.204, 0.773, 13.319], [1.258, 5.001, 15.403], [0.871, 6.207, 17.882], [1.851, 2.496, 14.786], [5.049, 9.181, 17.511], [0.425, 3.435, 15.105], [0.678, 9.475, 14.7], [3.259, 4.556, 16.091], [-0.392, 2.393, 16.35], [3.267, 6.406, 19.644], [4.127, 0.575, 11.904], [1.196, 6.606, 16.151], [7.11, 3.043, 17.334], [8.994, 0.955, 16.15], [7.29, 1.519, 16.013]]}, "run_times": ["melt and quench of 2 cells with the learned potential PET-MAD, 64 runs (163 atoms): 2,232 to 5,127 s each on 4 vCPUs (AMD EPYC, Intel Xeon).", "r²SCAN relaxation, 123 runs (163 atoms): 96 to 1,731 s each on 16 vCPUs (AMD EPYC, Intel Xeon).", "HSE06 single point, 3 runs (163 atoms): 412 to 767 s each on 16 vCPUs (AMD EPYC, Intel Xeon)."]}